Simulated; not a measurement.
{"formula": "KSnPS4", "space_group": "P2_1/c", "property": "point defect", "of": {"defect": "Ba on K's site"}, "method": {"name": "r²SCAN supercell at one k-point, searched from several starting structures in PBEsol, corrected for its size, and set against HSE06's band edges", "program": "VASP 6.6.1, with our DFT code for the band edges and the permittivity, and pydefect 0.10.1 for the correction", "known_error": "Twenty donors' levels were 0.15 eV from measured ones on average, but the seven deeper than 0.1 eV were 0.4 off and the worst 1.4; formation energies were 0.5 eV off for Schottky and Frenkel pairs, nearly all in halides, and a like calculation of neutral oxygen vacancies was 0.8 eV off."}, "notes": ["Charges from +1 to −1 were calculated, in a supercell of 56 atoms whose images lie 11.1 Å apart. There, at one mean-value k-point, away from Γ, VASP relaxed ten defect structures with PBEsol, and then, with r²SCAN, the best at each charge that the defect held. A relaxation stops, often at its first step in the second functional, once it is predicted to gain under 4 meV more in the first or 8 meV in the second, and that gain is counted. One that runs out of steps may have up to 50 meV left. The size correction (after Kumagai and Oba) uses a static permittivity of 7 to 31 by axis.", "The band edges are HSE06's, by our DFT code, 2.6 eV apart. Aligned by the mean electrostatic potential, HSE06's valence-band top lies 0.25 eV below r²SCAN's, and its conduction-band bottom 0.19 eV above r²SCAN's, whose gap is 2.12 eV with the supercell's settings. These values leave out spin–orbit coupling, which narrows the ground state's gap by 0.02 eV. Unless it is said below, a deep level stays put while those edges move, so its depth changes by that edge's shift.", "Only the nearest neighbours are listed, so longer bonds may be left out.", "The remaining notes are on the crystal's structure and ground state.", "The gap in r²SCAN is typically 20 to 30% too narrow, by our tests."], "caution": "Some of these results are doubtful; see the notes after them.", "values": {"stable_charges": null, "transition_levels": null, "formation_energy_with_fermi_level_at_valence_band_top_eV": null, "formation_energy_with_fermi_level_in_mid_gap_eV": null}, "structure": {"cell": {"a": 6.928, "b": 12.227, "c": 11.417, "beta": 128.96}, "sites": [["K", "4e", 0.1074, 0.1049, 0.3716], ["Sn", "4e", 0.299, 0.6285, 0.6148], ["P", "4e", 0.3437, 0.1621, 0.1336], ["S", "4e", 0.1293, 0.2354, 0.6458], ["S", "4e", 0.127, 0.0833, 0.9276], ["S", "4e", 0.3886, 0.75, 0.8494], ["S", "4e", 0.4911, 0.5466, 0.1963]], "relaxed_in": "r²SCAN", "starting_structure": "a measured one from the Crystallography Open Database"}, "ground_state": {"method": "r²SCAN", "program": "our DFT code", "energy_above_hull_meV_per_atom": 0, "magnetic_order": "none"}, "notes_on_the_results": {"notes": ["The defect's levels aren't settled, since at a charge of −1 the whole cell rearranged. Started from the same rearrangement, the perfect supercell gains nothing that matters in PBEsol, so the rearrangement is the defect's own, and reaches too far for this cell.", "The study goes on without counting those runs of the defect, so none of the numbers below is settled. That leaves no calculated state at a charge of −1, though one there may be stable. It may lie far lower, so any formation energy below may be far too high, and any charge beyond those that were calculated is a guess. As the Fermi level rises through the gap, the defect's charge goes from +1 to 0. (+1/0) lies 2.02 eV above the valence-band top and 0.54 eV below the conduction-band bottom: its electron traps itself on and around one P (one with 4 S neighbours). That comes from the closed shell's own orbital, counted from the band edge, which avoids the self-interaction that spreads such a carrier. This level moves with that edge, so HSE06's shift is no part of its depth. In our tests an electron that spreads this far over its neighbours came out up to 1 eV deeper than in HSE06, where that charge often wasn't stable.", "At a charge of +1, it has 9 S at 3.21 to 3.70 Å and 1 P at 3.62 Å, where K had 9 S at 3.23 to 3.85 Å and 1 P at 3.69 Å. At a charge of 0 the defect has the trapped electron. 29% of its orbital is on one P, with 56% in all on four S nearby. The P's 4 bonds to S, of 2.01 to 2.07 Å, lengthen by between 0.02 and 0.55 Å.", "Formation energy, not settled: 1.04 eV with the Fermi level in mid-gap (−0.24 eV at the valence-band top and 1.78 eV at the conduction-band bottom), under the conditions of growth that favour the defect most, with chemical potentials, counted from the elements at 0 K, of −5.28 eV for Ba and −2.53 eV for K, in equilibrium with solid SnS from the Materials Project and solid Ba₂P₂S₆ from the Materials Project. Where the energy is below zero, the defect would form until it had moved the Fermi level.", "At a charge of 0 the defect can capture a hole from the valence-band top, which frees 2.02 eV. Its luminescence isn't settled, since its levels aren't, so these numbers are only for information. The atoms then move, by 7.0 amu^½ Å in mass-weighted distance, and give 1.45 eV to phonons, so the emission peaks at 0.56 eV. Of that relaxation, 0.24 eV is the correction for the cell's size, mostly for the ions' polarisation beyond it. The motion and its forces are only those within the cell. By the forces that set off that motion, the phonons' mean energy is 23 meV, and so the Huang–Rhys factor is 63. That makes the band 0.43 eV wide at half its height in the cold, and 0.67 eV at 300 K. The two states' parabolas cross 0.05 eV up, which is the classical barrier to capture without light. Any error in HSE06's gap passes into these energies.", "At a charge of −1 at least one starting structure didn't settle, or rearranged the whole cell, and is left out.", "These further numbers aren't settled. A state at a charge of −1 isn't counted, since the whole cell rearranged. If it is counted, then by r²SCAN's own states, at +1 and −1, without the trapped one, (+1/−1) lies 0.81 eV below the conduction-band bottom.", "The remaining notes are on the crystal's structure and ground state.", "Its volume ends 8% larger than in the measured structure from which it began, which is beyond the usual error."]}, "run_times": {"this_property": ["Our DFT code, r²SCAN single point (28 atoms, 12 k-points): 18 s on 4 vCPUs (Intel Xeon 6975P-C).", "Our DFT code, HSE06 single point with band energies (28 atoms, 12 k-points, bands at 1 k-point): 3.4 min on 32 vCPUs (Intel Xeon).", "Our DFT code, r²SCAN single point with band energies (28 atoms, 45 k-points, bands at 4 k-points): 25 s on 4 vCPUs (AMD EPYC 9R45).", "Our DFT code, r²SCAN DFPT Γ-point phonons, permittivity and Born charges with their ground state (28 atoms, 24 k-points, further k-points of its own for the field's response): 8 s on one H100 GPU.", "Our DFT code, r²SCAN DFPT Γ-point phonons with their ground state (28 atoms, 84 k-points): 4.1 min on 16 vCPUs (AMD EPYC).", "pydefect, finite-size charge corrections, 18 runs: 2 to 3 s each on 4 vCPUs, summing to 48 s.", "Its runs, timed or not, include those on the perfect crystal, and any on an element, but not those behind its hull of competing phases."]}}